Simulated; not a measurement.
{"formula": "Ag2CrO4", "space_group": "I-42m", "property": "electric field gradients and quadrupole couplings", "method": {"name": "r²SCAN", "program": "dft", "known_error": "In our tests on 74 crystals, 83 quadrupole couplings of various elements lay typically 10% from the measured ones, and within 25% four times in five, though small ones can be far off."}, "notes": ["The gradients are for atoms at rest. Vzz is the tensor's principal value of largest size. A coupling is the size of eQVzz/h, for the isotope's tabulated quadrupole moment Q (Stone, IAEA, INDC(NDS)-0833, 2021).", "The remaining notes are on the crystal's structure and ground state.", "The gap in r²SCAN is typically 20 to 30% too narrow, by our tests."], "values": {"sites": {"Ag": {"Vzz_1e21_V_per_m2": 4.65, "asymmetry": 0.0}, "Cr": {"Vzz_1e21_V_per_m2": 0.14, "asymmetry": 0.0, "isotope": "53Cr", "quadrupole_coupling_size_MHz": 0.509, "highest_NQR_line_MHz": 0.255}, "O": {"Vzz_1e21_V_per_m2": -3.64, "asymmetry": 0.45, "Vzz_axis": "at 83° to its shortest bond (to Cr)", "isotope": "17O", "quadrupole_coupling_size_MHz": 2.25, "highest_NQR_line_MHz": 0.652}}}, "measured": ["Measured on Ag2CrO4 (Pnma): field gradient asymmetry 0.28 (for Cr, at 295 K, by nuclear magnetic resonance).", "Measured on Ag2CrO4 (Pnma): quadrupole coupling 4.1 MHz (for Cr, for ⁵³Cr, at 295 K, by nuclear magnetic resonance)."], "structure": {"cell": {"a": 5.496, "c": 7.939}, "sites": [["Ag", "4d", 0, 0.5, 0.25], ["Cr", "2a", 0, 0, 0], ["O", "8i", 0.1751, 0.1751, 0.119]], "relaxed_in": "r²SCAN", "starting_structure": "a calculated one from the Alexandria database"}, "ground_state": {"method": "r²SCAN", "program": "dft", "energy_above_hull_meV_per_atom": 52, "magnetic_order": "none"}, "notes_on_the_results": {"notes": ["By Löwdin's projections, O's p orbital along the axis of Vzz holds 1.67 electrons, and the two across it 1.58 each on average. These counts move charge from anions to cations, so they compare only between sites with like neighbours, and to about 0.03 electron. In our tests an imbalance of under 0.2 electron followed the gradient poorly.", "The remaining notes are on the crystal's structure and ground state.", "The crystal lies 52 meV per atom above another structure of this formula, one built by analogy with a form of Ag₂MoO₄, in space group Fd-3m.", "Another structure of this formula, a measured one (COD 1509782) in space group Pnma, lies 50 meV per atom below the crystal."]}, "run_times": {"this_property": ["r²SCAN single point with electric field gradients (7 atoms, 7×7×7 k-mesh): 5 s on 4 vCPUs (AMD EPYC).", "r²SCAN single point (7 atoms, 7×7×7 k-mesh): 9 s on 4 vCPUs (AMD EPYC).", "Together these used 56 vCPU-seconds."]}}